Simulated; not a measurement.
{"formula": "CoV3S8", "space_group": "P6_3mc", "property": "band gap", "method": {"name": "HSE06, without phonons or spin–orbit coupling", "program": "dft", "known_error": "In our tests HSE06 left no gap in two magnets that are measured to have one of about 1 eV or more."}, "notes": ["The calculation keeps the crystal's symmetry, so it could miss a gap that needs orbitals or charges to order, or atoms to pair.", "The remaining notes are on the crystal's structure and ground state.", "Without a U, r²SCAN can turn an insulating sulfide or selenide with moments into a metal, as r²SCAN did GaV₄S₈ in our tests, though most such metals had no gap in HSE06 either.", "r²SCAN can give a metal moments that are too large, or that the real one lacks, and can choose the wrong order."], "caution": "The crystal's structure or ground state is in some doubt; see the notes after the results.", "values": {"band_gap_eV": 0.0, "sizes_of_the_largest_moments_within_atomic_spheres_μB": {"V": 1.01, "Co": 0.2, "S": 0.17}}, "structure": {"cell": {"a": 6.613, "c": 10.984}, "sites": [["Co", "2b", "1/3", "2/3", 0], ["V", "6c", 0.1595, 0.8405, 0.2702], ["S", "2a", 0, 0, 0.1373], ["S", "2b", "1/3", "2/3", 0.3912], ["S", "6c", 0.1731, 0.8269, 0.8824], ["S", "6c", 0.4823, 0.5177, 0.1315]], "relaxed_in": "r²SCAN", "starting_structure": "a calculated one from the Alexandria database"}, "ground_state": {"method": "r²SCAN", "program": "dft", "energy_above_hull_meV_per_atom": 93, "band_gap_eV": 0.0, "magnetic_order": "ferromagnetic", "kind_of_order_is_decided_in_this_method": false}, "notes_on_the_results": {"notes": ["It isn't counted as a half-metal in HSE06: the minority spin has a gap of 0.97 eV, but the Fermi level lies at or beyond its lower edge.", "The remaining notes are on the crystal's structure and ground state.", "The magnetic order is undecided, since the lowest states are too close to rank with confidence."]}, "run_times": {"this_property": ["HSE06 single point with band energies (24 atoms, 48 k-points, bands at 9 k-points, spin-polarised): 5.1 min on 16 vCPUs (Intel Xeon).", "HSE06 single point with band energies (24 atoms, 48 k-points, bands at 9 k-points, spin-polarised): 3.7 min on 32 vCPUs (Intel Xeon).", "PBEsol+U single point, 4 runs (24 atoms, 18 k-points, spin-polarised): 37 to 94 s each on 4 vCPUs (Intel Xeon), summing to 3.9 min.", "PBEsol+U search for the lowest filling of the orbitals (24 atoms, 18 k-points, spin-polarised, light settings): 15 min on 4 vCPUs (Intel Xeon).", "Together these used 4.6 vCPU-hours."]}}